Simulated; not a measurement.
{"step": "Ru(C2H5)Cp(CO)2* → Ru(C2H5)Cp(CO)* + CO*", "covered_by": "(Cp)*, 2 in the cell, or 1.3 a nm²", "abbreviations": {"Cp": "cyclopentadienyl, C5H5"}, "face": "Ru(0001)", "about": "Part of a network of reactions for the thermal atomic layer deposition of Ru on itself. The slab was cut from the crystal at rev-vdW-DF2's lattice (a = 2.711, c = 4.276 Å), and is 6.4 Å thick, with its lowest 50% of atoms held. In rev-vdW-DF2's tests of this slab with Cl, CO and an adatom, a finer k-mesh than the energies' moved an energy of adsorption by up to 0.01 eV (0.5%), a wider cell (where the site was the same) by 0.01 eV (0.6%), and more held layers by 0.07 eV (3.3%), where the percentages are of those energies' mean size.", "method": "Plane-wave PAW DFT in our DFT code. rev-vdW-DF2 made the structures and vibrations, from starts that learned potentials proposed, and r²SCAN+rVV10, optB88-vdW and RPBE are single points on those structures. optB88-vdW is close kin to rev-vdW-DF2, so their agreement shows little. RPBE has no dispersion, so it binds large fragments too weakly, to the slab and to each other. A star marks what is adsorbed. Energies are electronic, with no zero-point energy unless they say so. PET-MAD ran with D3 dispersion. The slab is Ru100, with its lowest 50 atoms held, in a cell of 1.59 nm² by 25 Å, with a dipole correction. Its k-mesh is 2×2 shifted for structures and 3×3 shifted for energies, which are extrapolated from a Gaussian smearing of 0.2 eV. Each energy had a search for lower electronic states. rev-vdW-DF2's also tested for a magnet, and the other methods have spin only where it found one. In a bond or a structure the slab's atoms are marked (s) and the layer's (l), and z is from the slab's highest atom under the layer alone. Atoms count as bonded within 1.22 times the sum of their covalent radii plus 0.1 Å, and hollows of different stacking aren't told apart. Wavenumbers are with the slab held still, so by the reduced mass the stretch of a bond to one of its atoms is too low, by up to about half where that atom is much the lighter. The layer is held still too, so the stretch of a heavy atom's bond to one of its light atoms can be several times too low. The layer's copies are spectators, and whatever the equation names is added to them. Every structure has that same count, which stay whole on the slab but are arranged anew, and its energy is taken against the layer alone, as its own search arranged it, which needn't be the lowest way. What is added can squeeze the spectators into the rest of a small cell, which can cost more than on a wide face at this coverage. Only a metal atom that is added, bare or in a complex, may bond to spectators, and not if one of its ligands is their like. Any other bond to one counts as another species, and so as another step. Whether such a layer would form, or last at a process's temperature, isn't tested here. Each reactant and product is at its lowest found, in a cell of its own with the whole layer. But Ru(C2H5)Cp(CO)2* was sought by landing the free molecule, so a lower form may lie behind a barrier. A path may pass through such a form, and the values still count from the given one.", "the_layer_alone_in_rev-vdW-DF2": {"copies_by_their_bonds": {"C to 1 Ru (×5)": 2}}, "search": "The learned potential PET-MAD began 18 scans and 40 guesses with the bonds half made, tried tops in 64 further arrangements of the spectators, and refined the lowest. DFT tried 3 of its lowest paths, and a lower one may exist. Moves between sites, of the spectators too, are taken to be faster than the step.", "known_errors": ["Against 15 barriers of small molecules on Ru, Rh, Ir and NiAl, derived from measurements (three are those of functionals that match molecular beams, one of them RPBE), the mean absolute error was 0.41 eV (46% of the mean size) in rev-vdW-DF2, 0.50 (55%) in r²SCAN+rVV10, 0.35 (39%) in optB88-vdW and 0.16 (18%) in RPBE. On average rev-vdW-DF2 put the 7 from the gas 0.56 eV (77%) too low, the 5 splittings on the surface 0.29 eV (31%) too low and the 3 recombinations 0.28 eV (22%) too high. In rev-vdW-DF2, 29 differences between them of over 0.2 eV (0.87 on average) were 58% off, and 86% had the right sign. So rev-vdW-DF2 missed our pass mark (0.2 eV and 25%, with differences under 50% off and 85% right in sign). RPBE met it. Trends between faces are barely tested. No measured case had a halogen, a precursor or a large ligand, or was on Mo or a silicide.", "In all 26 whole reactions that were checked against tabulated enthalpies (of metal halides, carbonyls and RuO₄), all four methods put the way from the gaseous precursor to the film too far uphill, by a mean 1.6 to 1.9 eV a molecule (47% to 57% of the mean size). Their spread doesn't show this error, and how it's shared among the steps is unknown.", "That check is of clean faces. Among spectators only two values were checked, water's binding among O on Ru and CO's barrier to burning among O on Rh (with 0.44 of a layer, against the measured 0.5), and the mean absolute error was 0.18 eV (20% of the mean size) in rev-vdW-DF2, 0.33 (37%) in r²SCAN+rVV10, 0.18 (21%) in optB88-vdW and 0.27 (30%) in RPBE. These are too few for a pass.", "A lower arrangement may exist. A fragment that is no step's reactant has seldom had such a start.", "Of 161 random states and tops on covered faces, a search twice as long from another seed found one lower by over 0.1 eV for 29 (18%), by 1.12 eV at most, and only a higher one for 25. It found one for 1 of the 2 that had none.", "In 14 random cases with no spin in the narrower cells, VASP's r²SCAN+rVV10 gave the saddles' heights over their two ends within 0.008 eV of this program's on average (1.0% of their mean size), and 0.04 eV at worst."], "outcome": "The top is a saddle that was converged on DFT's forces, with a negative curvature along its mode. DFT relaxations from its two sides gave the structures before and after it. Those could stop at 0.05 eV/Å, so either may be a shelf and no true minimum.", "top_above_the_reactants_eV": {"covered": {"rev-vdW-DF2": 0.04, "r²SCAN+rVV10": 0.08, "optB88-vdW": 0.01}, "clean": {"rev-vdW-DF2": 0.13, "r²SCAN+rVV10": 0.14, "optB88-vdW": 0.05, "RPBE": 0.06}}, "top_above_the_free_molecule_eV": {"covered": {"rev-vdW-DF2": -2.7, "r²SCAN+rVV10": -3.15, "optB88-vdW": -2.69, "RPBE": -0.08, "range": "3.07 eV, 142% of their mean size (0.46 eV without RPBE)", "signs": "agree"}, "clean": {"rev-vdW-DF2": -2.68, "r²SCAN+rVV10": -3.17, "optB88-vdW": -2.59, "RPBE": -0.29}}, "rise_of_the_top_from_the_clean_face_eV": {"rev-vdW-DF2": -0.02, "r²SCAN+rVV10": 0.02, "optB88-vdW": -0.1, "RPBE": 0.21, "range": "0.31 eV, of values near zero (0.12 eV without RPBE)", "signs": "differ, but only by RPBE's"}, "entrance": "PET-MAD pressed the molecule through the layer onto the slab and lifted it off in several ways, and DFT relaxed only the highest point of the lowest one or two, with the height of its centre held and springs that keep its bonds from stretching far, which can raise it. A point whose layer then moved by over 0.8 Å is passed over, so the easiest way in may be lower. It lay 3.2 Å from the slab, and at -0.36 eV against the free molecule in rev-vdW-DF2. So no clear barrier over the gas was seen, but the potential may hide one further in. The layer moved by up to 0.4 Å in that relaxation, so a point further in may lie higher.", "rates": {"about": "By transition-state theory, at kT/h over the highest in free energy of the top and the two sides, with no tunnelling, diffusion or count of equivalent paths. Where two fragments meet, a constant is per site, and is to be multiplied by both coverages. The adsorbate's atoms vibrate harmonically on a rigid slab, with imaginary modes and those under 50 cm⁻¹ raised to that, which understates the entropy of what is loosely bound. They leave out the layer's own vibrations and the entropy of its arrangements. The products apart have no energy here, so no rise to them is counted.", "°C": [200, 300, 400], "forward": {"rev-vdW-DF2_zero_point_change_to_the_top_eV": -0.03, "rev-vdW-DF2_prefactor_over_the_top_at_300_°C_per_s": "5.4e+12", "log10_rate_constant_per_s": {"rev-vdW-DF2": [12.5, 12.6, 12.6], "r²SCAN+rVV10": [12.1, 12.2, 12.3], "optB88-vdW": [12.9, 12.9, 12.9], "RPBE": [11.7, 11.9, 12.0], "range": [1.2, 1.0, 0.9], "range_without_RPBE": [0.8, 0.7, 0.6]}}, "from_the_gas": {"about": "Of an ideal gas that is trapped at every collision, and then either leaves or takes this step, on 15 sites a nm². It assumes a free way to where the path begins, which may be a ready hole in the layer, so the real chance may be orders of magnitude lower.", "collisions_per_site_and_s_at_10_Pa": [5100.0, 4600.0, 4300.0], "log10_chance_per_collision_if_the_way_in_is_free": {"rev-vdW-DF2": [0.0, 0.0, 0.0], "r²SCAN+rVV10": [0.0, 0.0, 0.0], "optB88-vdW": [0.0, 0.0, 0.0], "RPBE": [-5.4, -5.5, -5.6], "range": [5.4, 5.5, 5.6], "range_without_RPBE": [0.0, 0.0, 0.0]}}}, "in_rev-vdW-DF2": {"apart": {"Ru(C2H5)Cp(CO)2*": "Ru to 3 Ru; C to 2 Ru; O to 1 Ru (×2); C to 1 Ru"}, "along_the_path": {"before": {"eV_against_the_top_on_the_structures_mesh": -0.04, "parting_Ru1–C21_Å": 2.1, "bonded": "Ru to 3 Ru; C to 3 Ru; O to 1 Ru; C to 1 Ru"}, "top": {"eV_against_the_top_on_the_structures_mesh": 0.0, "parting_Ru1–C21_Å": 2.38, "bonded": "Ru to 3 Ru; C to 2 Ru; O to 1 Ru; C to 1 Ru"}, "after": {"eV_against_the_top_on_the_structures_mesh": -0.53, "parting_Ru1–C21_Å": 3.33, "bonded": "Ru to 3 Ru; H to 1 Ru; C to 2 Ru; O to 1 Ru; C to 3 Ru"}}, "at_the_top": {"bonds_to_the_slab_Å": {"Ru1–Ru(s)": [2.77, 2.82, 2.94], "C19–Ru(s)": [2.03, 2.27], "O20–Ru(s)": [2.18], "C21–Ru(s)": [1.89]}, "own_bonds_Å": {"Ru1–C2": 2.2, "C2–C5": 1.52, "Ru1–C9": 2.28, "Ru1–C11": 2.33, "C9–C11": 1.42, "Ru1–C13": 2.3, "C11–C13": 1.43, "Ru1–C15": 2.23, "C13–C15": 1.43, "Ru1–C17": 2.23, "C9–C17": 1.43, "C15–C17": 1.44, "Ru1–C19": 2.0, "C19–O20": 1.26, "Ru1–C21": 2.38, "C21–O22": 1.2}, "bader_charge_e": -0.82, "bader_charges_e": {"Ru1": 0.62, "C2": -0.14, "C5": 0.03, "C9": -0.07, "C11": -0.09, "C13": -0.1, "C15": -0.09, "C17": -0.09, "C19": 0.41, "O20": -1.1, "C21": 0.67, "O22": -1.15}, "work_function_eV": {"the_layer_alone": 4.33, "with_it": 3.98}, "wavenumbers_cm-1": "51i 49 54 65 72 88 103 141 145 159 175 200 243 258 273 301 311 317 342 355 404 417 436 469 558 560 571 657 791 806 816 820 829 884 887 910 942 989 995 1013 1036 1050 1108 1132 1198 1242 1335 1346 1349 1374 1377 1405 1410 1423 1428 1713 2714 2902 2954 2970 2984 3085 3121 3143 3153 3161", "to_the_nearest_spectators_Å": ["H12–H(l) 2.42", "O20–H(l) 2.44"], "structure_Å": "Ru1 0.00 0.00 2.39; C2 -1.36 -1.60 3.03; H3 -2.05 -1.12 3.74; H4 -1.97 -1.89 2.15; C5 -0.71 -2.84 3.62; H6 -0.11 -3.37 2.87; H7 -1.48 -3.55 3.97; H8 -0.06 -2.61 4.48; C9 0.00 0.40 4.63; H10 -0.66 -0.14 5.30; C11 -0.30 1.64 4.01; H12 -1.22 2.20 4.12; C13 0.81 2.00 3.18; H14 0.91 2.91 2.58; C15 1.79 0.97 3.30; H16 2.75 0.95 2.79; C17 1.29 -0.03 4.20; H18 1.81 -0.93 4.50; C19 1.22 -1.35 1.58; O20 2.28 -1.87 2.04; C21 -2.17 0.76 1.80; O22 -2.98 0.97 2.66; Ru(s) -0.03 -1.75 0.03; Ru(s) -1.41 0.61 0.08; Ru(s) 1.29 0.62 -0.05; Ru(s) 2.71 -1.77 -0.09; H(l) -1.81 3.92 2.52; H(l) 4.67 -1.68 2.52"}}, "run_times": ["a search for a fragment's layers with the learned potential PET-MAD (180 atoms): 3,117 s on 16 vCPUs (AMD EPYC).", "anneals by molecular dynamics, and relaxations with a learned potential, and not DFT (120 atoms): 111 s on one shared H100.", "relaxations with a learned potential, and not DFT (120 atoms): 2 s on one shared H100.", "rev-vdW-DF2 relaxation of a slab in our DFT code, 4 runs (120 atoms): 376 to 642 s each on 16 vCPUs (AMD EPYC).", "rev-vdW-DF2 single point on a slab in our DFT code, with a search for lower electronic states, 3 runs (120 to 142 atoms): 58 to 1,186 s each on 16 vCPUs (AMD EPYC).", "a search for a fragment's poses with the learned potential PET-MAD (122 atoms): 853 s on 16 vCPUs (AMD EPYC).", "a search for a step's saddles with the learned potential PET-MAD, 2 runs (122 to 142 atoms): 1,412 to 1,548 s each on 16 vCPUs (AMD EPYC).", "a search for a fragment's poses among spectators with the learned potential PET-MAD (142 atoms): 1,769 s on 16 vCPUs (AMD EPYC).", "rev-vdW-DF2 search for a saddle and its ends in our DFT code, with the learned potential PET-MAD choosing the steps (142 atoms): 1,786 s on 16 vCPUs (AMD EPYC).", "r²SCAN+rVV10 single point on a slab in our DFT code, with a search for lower electronic states, 2 runs (120 to 142 atoms): 296 to 1,305 s each on 16 vCPUs (AMD EPYC, Intel Xeon).", "optB88-vdW single point on a slab in our DFT code, with a search for lower electronic states, 2 runs (120 to 142 atoms): 95 to 104 s each on 16 vCPUs (AMD EPYC).", "RPBE single point on a slab in our DFT code, with a search for lower electronic states, 2 runs (120 to 142 atoms): 79 to 100 s each on 16 vCPUs (AMD EPYC).", "rev-vdW-DF2 force constants of an adsorbate by finite differences in our DFT code, 4 runs (142 atoms): 1,603 to 5,562 s each on 16 vCPUs (AMD EPYC, Intel Xeon)."]}